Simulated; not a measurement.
{"material": "amorphous Sr₅₈Si₃₇Ta₅ oxynitride with 34% N", "family": "silicate, aluminate and oxynitride glasses", "design": {"Al": 0, "Mg": 0, "Sr": 58, "La": 0, "Y": 0, "Sc": 0, "Ta": 5, "Ti": 0, "nitrogen": 34}, "nominal_atomic_percent": {"Sr": 25.95, "Si": 16.55, "Ta": 2.24, "O": 36.47, "N": 18.79}, "method": "A learned potential (a NEP fitted to r²SCAN) cooled 16 melts of about 399 atoms from 3667 K at 7 K/ps in LAMMPS. Anions were kept from pairing in the melts, and any percentage of N in the name is of the anions. The densities and neighbours are the potential's, at 300 K, over the 16 that stayed amorphous. The mean coordination counts the anions around a cation, which lie within 2.1 Å of Si, 3.3 Å of Sr and 2.6 Å of Ta, or 0.1 Å more for nitrogen. The neighbours are counted in the same way. The rest are means over small cells, which the potential quenched faster. r²SCAN in the DFT code relaxed the atoms without spin, in a cell whose volume the potential had set, and HSE06 was run on the result. A gap lies between a cell's highest filled and lowest empty levels at Γ, so tail and defect states count. The formation energy is from the elements' crystals and O₂ and N₂ molecules, with no correction. The quench is many orders of magnitude faster than any real melt's, and the glass has no hydrogen or pores, so a deposited film may be denser or lighter. This composition may crystallise, unmix or lose nitrogen when it is really melted.", "check_against_measurements": {"summary": "This method's density was compared with 56 measurements on bulk silicate, aluminate and oxynitride glasses, of which 23 were new after the potential's last refit. It was 4% low on average and 11% low at worst, in the only glass with Ta, and a change between two glasses was off by 3.7% (root mean square). Only one glass had Ti, and every one with nitrogen also had Mg, Sr, Sc, Y or La. The number density is the same quantity over the known mean mass, so it has the same errors. No deposited film was compared, and nor was any gap, formation energy or coordination number.", "properties": {"density": {"bar": "met", "least_change_taken_as_resolved": "8%"}, "number density": {"bar": "met", "least_change_taken_as_resolved": "8%"}}}, "density_g_per_cm3": {"mean": 4.169, "standard_error": 0.006}, "atoms_per_nm3": {"mean": 62.875, "standard_error": 0.089}, "mean_coordination": {"mean": 5.529, "standard_error": 0.014}, "formation_energy_ev_per_atom": {"mean": -2.462, "standard_error": 0.01}, "r2scan_gap_ev": {"mean": 2.6, "standard_error": 0.095}, "hse06_gap_ev": {"mean": 3.403, "standard_error": 0.103}, "each_glass_density_g_per_cm3": [4.177, 4.164, 4.147, 4.156, 4.213, 4.172, 4.153, 4.146, 4.188, 4.184, 4.14, 4.157, 4.222, 4.169, 4.149, 4.16], "neighbours": {"Si": {"O": {"number": 2.168, "distance_angstrom": 1.663}, "N": {"number": 1.83, "distance_angstrom": 1.727}}, "Sr": {"O": {"number": 4.548, "distance_angstrom": 2.646}, "N": {"number": 2.047, "distance_angstrom": 2.809}}, "Ta": {"O": {"number": 1.604, "distance_angstrom": 1.989}, "N": {"number": 2.889, "distance_angstrom": 1.974}}}, "small_cells": {"asked": 6, "relaxed": 6, "with_hse06": 6, "whose_relaxation_ended_early": 0, "with_crystalline_order": 0}, "run_times": ["a learned potential's quench at 7 K/ps in LAMMPS, 4 melts to a run, 4 runs (398 to 400 atoms): 4,390 to 4,455 s each on 4 vCPUs (AMD EPYC).", "a learned potential's quench of 6 small cells in LAMMPS (83 atoms): 165 s on 4 vCPUs (AMD EPYC).", "r²SCAN relaxation, 6 runs (76 to 83 atoms): 48 to 190 s each on 16 vCPUs (AMD EPYC, Intel Xeon).", "r²SCAN single point, 6 runs (76 to 83 atoms): 11 to 15 s each on 16 vCPUs (AMD EPYC).", "HSE06 single point, 6 runs (76 to 83 atoms): 23 to 30 s each on 16 vCPUs (AMD EPYC, Intel Xeon)."]}